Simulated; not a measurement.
{"formula": "Rb3ScCr2Se6", "space_group": "C2/m", "property": "effective masses", "method": {"name": "r²SCAN+rVV10 without spin–orbit coupling or phonons, as the bare bands' conductivity masses, averaged over each edge's carriers at 300 K", "program": "The DFT code and BoltzTraP2 26.3.1", "known_error": "We have no test on magnets, whose masses depend strongly on the functional."}, "notes": ["A carrier's mass is the harmonic mean over directions.", "The distance to the next band is the least at one k-point, among the states within 0.1 eV of the edge.", "A density-of-states mass is that of one band with both spins which would hold as many carriers.", "The moments are held in their order, which a real crystal may have lost at 300 K. Another order, even of nearly the same energy, can halve or double a heavy mass.", "Coordinates of k are in the reciprocal axes of the conventional cell.", "The remaining notes are on the crystal's structure and ground state.", "Without a U, the gap in r²SCAN+rVV10 of a compound with moments on an open d shell can be several times too narrow.", "r²SCAN+rVV10 can choose the wrong magnetic order, or give one to a crystal that really has none."], "caution": "The crystal's structure or ground state is in some doubt; see the notes after the results.", "values": {"electron_mass_mₑ": 1.8, "electron_masses_by_direction_mₑ": {"at 14° from a": 1.2, "along b": 1.7, "at 14° from the normal to the ab plane": 3.7}, "electron_density_of_states_mass_mₑ": 2.6, "effective_density_of_conduction_states_at_300_K_per_cm3": 1.1e+20, "conduction_bottom_at": "near k = (0.5, 0, −0.5)", "distance_to_the_next_conduction_band_of_its_spin_eV": 0.08, "distance_to_the_conduction_bottom_of_the_other_spin_eV": 0.4, "hole_mass_mₑ": 1.3, "hole_masses_by_direction_mₑ": {"at 2° from a": 0.93, "along b": 0.97, "at 2° from the normal to the ab plane": 5.6}, "hole_density_of_states_mass_mₑ": 1.5, "effective_density_of_valence_states_at_300_K_per_cm3": 4.4e+19, "valence_top_at": "Γ", "distance_to_the_next_valence_band_of_its_spin_eV": 0.0, "distance_to_the_valence_top_of_the_other_spin_eV": 0.1}, "structure": {"cell": {"a": 6.723, "b": 11.642, "c": 8.075, "beta": 106.15}, "sites": [["Rb", "2a", 0, 0, 0], ["Rb", "4g", 0, 0.3379, 0], ["Sc", "2d", 0, 0.5, 0.5], ["Cr", "4h", 0, 0.1669, 0.5], ["Se", "4i", 0.2124, 0, 0.6778], ["Se", "8j", 0.2335, 0.3265, 0.6796]], "relaxed_in": "r²SCAN+rVV10", "starting_structure": "a calculated one from the Alexandria database"}, "ground_state": {"method": "r²SCAN+rVV10", "program": "dft", "energy_above_hull_meV_per_atom": 19, "magnetic_order": "ferromagnetic", "kind_of_order_is_decided_in_this_method": false}, "notes_on_the_results": {"notes": ["The remaining notes are on the crystal's structure and ground state.", "The magnetic order is undecided, since the lowest states are too close to rank with confidence.", "The gap depends on the order: in r²SCAN+rVV10 and on the same k-points, another state, with opposed spins and no net moment, has a gap that is 0.08 eV wider."]}, "run_times": {"this_property": ["r²SCAN+rVV10 single point with band energies, 7 runs (12 atoms, 192 k-points, spin-polarised): from 30 s (bands at 1 k-point) to 1.7 min (bands at 265 k-points) on 16 vCPUs (Intel Xeon), summing to 7.4 min.", "BoltzTraP2, band interpolation and Boltzmann transport (12 atoms, 10 bands, 602 irreducible k-points): 31 s on 4 vCPUs (Intel Xeon).", "Together these used 2.0 vCPU-hours."]}}